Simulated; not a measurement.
{"formula": "Fe3S", "space_group": "I-4", "property": "Bader charges", "method": {"name": "r²SCAN, with Bader's analysis of the density", "program": "our DFT code", "known_error": "In our tests on over 100 crystals, our DFT code's and VASP's mean charges of an element differed by 0.01 e in the median, and by about 0.3 e at most, in perchlorates, where our DFT code's match a calculation with all the electrons."}, "notes": ["Sites are numbered by element in the order of the structure's list, and are given only where an element's atoms differ by 0.05 e or more.", "A Bader charge is not an oxidation state: in a salt it's usually smaller, and in an alloy it also counts how the atoms share the space.", "Our own script averages the atoms' charges, and gives any maximum of the density on a bond between two like atoms of a non-metal or metalloid to those atoms.", "Electrons between the atoms, as in an electride, count as an atom's unless the density has a maximum there.", "The remaining notes are on the crystal's structure and ground state.", "r²SCAN can give a metal moments that are too large, or that the real one lacks, and can choose the wrong order.", "r²SCAN puts the magnetic metals Cr, Fe and Co too low in energy beside many of their compounds, so this crystal's energy above the hull may be too high."], "caution": "The crystal's structure or ground state is in some doubt; see the notes after the results.", "structure": {"cell": {"a": 9.036, "c": 4.81}, "sites": [["Fe", "8g", 0.0397, 0.1549, 0.2189], ["Fe", "8g", 0.082, 0.6025, 0.027], ["Fe", "8g", 0.1653, 0.7187, 0.4952], ["S", "8g", 0.0515, 0.2039, 0.7376]], "relaxed_in": "r²SCAN", "starting_structure": "a calculated one from the Materials Cloud three-dimensional crystals database, as copied in the data set Massive Atomic Diversity"}, "values": {"mean_charges_e": {"Fe": 0.42, "S": -1.25}, "charges_of_unlike_sites_e": {"Fe1": 0.52, "Fe2": 0.33, "Fe3": 0.39}, "mean_basin_volumes_Å3": {"Fe": 11.1, "S": 15.7}}, "ground_state": {"method": "r²SCAN", "program": "our DFT code", "energy_above_hull_meV_per_atom": 191, "magnetic_order": "ferromagnetic"}, "notes_on_the_results": {"notes": ["The remaining notes are on the crystal's structure and ground state.", "Another structure of this formula, one from the Materials Project in space group Pnma, lies 23 meV per atom below the crystal."]}, "run_times": {"this_property": ["Our DFT code, r²SCAN single point with Bader charges (16 atoms, 500 k-points, spin-polarised): 2.0 min on 16 vCPUs (AMD EPYC)."]}}